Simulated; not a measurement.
{"subject": "A step of wet etching: the Sn–O bond of Sn(OH)₃–OSn(OH)₃, attacked in water by oxalic acid, with 3 further water molecules", "context": "The cluster is a free molecule that stands for one site of SnO₂, with no lattice to hold it. A metal starts with at most four neighbours here, fewer than it has in many solids, and so may react far more easily than its film. Its levels include its uptake of water, which is taken to be fast, so they aren't like for like with a nonmetal's. It can take up only the case's own few waters, which it shares with any second metal, so it may still have too few. The etchant is met in oxalic acid. Clusters and etchants are crossed systematically, so this needn't be a workable etch, and one step's rate isn't a film's etch rate.", "cluster_smiles": "[OH][Sn]([OH])([OH])[O:2][Sn:1]([OH])([OH])[OH]", "etchant_smiles": "[OH:3]C(=O)C(O)=O", "numbered_atoms": "1 is the centre, 2 leaves it, and 3 or an atom like it attacks. Protons on N, O, S and halogens are free to move, so the names are of the starting forms.", "total_charge": 0, "method": {"search": "A learned potential (OrbMol-v2), with a correction for the solvent that we fitted to DFT, searched at random for the complexes, intermediates and saddles, with protons passing directly or by way of the other molecules. It kept only paths on which the named etchant breaks the named bond, though a water may bind the centre too, and which leave the cluster's other bonds whole. So an attack by another of the molecules, on another bond or on a capping group may be faster. It also left out structures with a further bridge to a metal, which can be much lower. Most of that search ran on a quicker network that we taught to copy the potential, which then refined the lowest. A second search tried more of the waters on each metal, and other ways of sharing them and their protons, at the minima and saddles of the likelier paths, and a third did so again at those that then seemed to decide the barrier. DFT converged those that seemed clearly lower, and ωB97M-V chose among them. B3LYP-D4 binds each of a metal's ligands about 10 kJ/mol more weakly than ωB97M-V. That, and its liking for H₃O⁺, were then allowed for in choosing those forms, the paths and the side wells. All structures are closed shells, so no path by way of radicals, or of the solid's own electrons and holes, was searched.", "structures_and_vibrations": "B3LYP-D4 in PySCF, in a C-PCM continuum of water with SMD's radii (but at least 2 Å for metals), then converged the lowest candidates, followed each saddle downhill to both its ends by relaxations in short steps, and gave the vibrations, by differences of its forces. Its basis is def2-SVP on H to F, and def2-TZVP on heavier atoms without the main groups' f functions, with diffuse functions on N, chalcogens and halogens. Every structure, vibration and energy here is from DFT or beyond. ", "energies": "Final energies are single points by PySCF, in the def2-TZVPD basis with density fitting, in SMD's continuum of water at 25 °C, with SMD18's radii for Br and I and at least 2 Å for each metal. Elements past Kr have def2's scalar-relativistic core potentials, and there is no other relativity, no spin–orbit coupling and no counterpoise correction. The second continuum is C-PCM, with 1.2 times the van der Waals radii (1.32 Å for H, and at least 2.4 Å for metals) and no surface tensions. The values in a vacuum are on the same structures. There most ions with two or more negative charges don't bind their last electrons, which only the basis holds in. CCSD(T) is a composite estimate of its basis limit in a vacuum, with ωB97M-V's solvation energy added: Hartree–Fock in quadruple zeta, MP2's correlation extrapolated from triple and quadruple zeta (both by PySCF), and Psi4's DLPNO-CCSD(T) less its local MP2 in triple zeta, with its normal cut-offs, but for a tight one on pairs and looser ones on triples. The bases are jun-cc-pV(n+d)Z for H, B to F and Al to Cl, cc-pwCVnZ for the d block, and aug-cc-pwCVnZ less its highest diffuse shell for the heavier p block, with core potentials from Cu on. The d block's outer cores and the heavier p block's d shells are correlated, and other cores are frozen. On 14 small reactions of ours, the local approximation was 0.014 eV (0.6% of their mean size) from canonical CCSD(T) on average, and at most 0.04 eV (3%), and bound every complex a little too weakly.", "charges_and_bond_orders": "Charges, Wiberg's bond orders (both in intrinsic atomic orbitals) and frontier levels are ωB97M-V's in SMD. Atoms are numbered by their lines in that point's own structure, and angles are in degrees.", "free_energies": "A free energy adds to each method's energy the zero-point and thermal terms of a rigid rotor and harmonic oscillator, with Grimme's free-rotor entropy for soft modes, at 1 mol/L. Each state is the lowest arrangement that was found for it, with no symmetry number or entropy of conformers, so values are for one bond. Changes of conformer and of hydrogen bonds, the moves of protons away from an intermediate's centre or within the reactants' and products' complexes, and a metal's uptake of water are all taken to be fast.", "barriers_and_rates": "The barrier is the largest rise in free energy along the path, from the separate reactants, their complex, or any intermediate that is reached before that rise's top. B3LYP-D4, with estimated thermal terms, judges which minima off the path are so reached. But where such a minimum seemed deep enough to raise the barrier, and its way in lay within about 30 kJ/mol of that top, ωB97M-V at 25 °C settles it for all methods. Every method's barrier is along the path that is lowest by ωB97M-V, which needn't be its own lowest. Rates are Eyring's, with no tunnelling or recrossing. The continuum is that of pure water at 25 °C at every temperature, which is a rough stand-in for a hot or concentrated bath, and its own entropy is counted in the energy. Bringing molecules together costs a gas's entropy here, so a barrier from the separate reactants probably grows too fast with temperature, by roughly 15 kJ/mol in 100 K, and these rates give no reliable activation energy."}, "known_errors": "These calculations missed their check against measurements, in every method. On 31 measured rates of molecules in water, ωB97M-V's barriers are 13 kJ/mol (17%) off on average, which is over a hundredfold in rate. It orders 49 of 53 clearly different pairs of molecules' rates rightly, but its differences are about as far off as the measured ones are large. Against 19 etch rates of Si, Ge and their compounds, each taken as one site's barrier, it's 27 kJ/mol (30%) off, and orders only 16 of 21 clear pairs rightly, so it doesn't predict selectivities. Its 22 activation energies are 30 kJ/mol (51%) too low on average. No molecule tested an oxidation, fluoride's attack on Si, or any bond of Si or Ge but Si–O, and nothing tested HfO₂, ZrO₂, a low-k film or any III–V compound but AlN. For metals, ωB97M-V's barriers are 15 kJ/mol (29%) too low on average for eight exchanges on dissolved Al and Ga. Against nine etch rates of metals' oxides they are 44 (54%) too low, and order only 8 of 14 clear pairs rightly. In our own tests, three new searches in place of the one, with an earlier and less thorough way of following them up, moved 102 barriers by 4 kJ/mol (6%) on average, 13 of them by over 10, and by at most 26. Converging and vibrating the structures again in a triple-zeta basis on every atom moved 21 smaller cases' barriers by 1.2 kJ/mol (1.4%) on average, and by at most 4. The forces leave out the grid's response. Adding it, on a finer grid, moved 34 structures' free energies by 0.3 kJ/mol on average (0.4% of a typical barrier), and by at most 3.", "separate_reactants": {"about": "The zero of every level is the cluster alone at 1 mol/L, and the etchant together with its waters at 1 mol/L, each in the continuum. Its metal has taken up no more water there, so the other levels include any that it then binds.", "cluster": {"centre": "Sn6", "centre's_charge": 2.04, "centre's_neighbours": [{"atoms": "Sn6–O5", "group": "O(Sn), which leaves", "length_ang": 1.967, "bond_order": 0.71, "charge": -1.03, "hydrogen_bonds_accepted": 0}, {"atoms": "Sn6–O7", "group": "OH", "length_ang": 1.975, "bond_order": 0.72, "charge": -0.91, "hydrogen_bonds_accepted": 0, "angle_from_the_leaving_atom": 105}, {"atoms": "Sn6–O8", "group": "OH", "length_ang": 1.995, "bond_order": 0.66, "charge": -0.9, "hydrogen_bonds_accepted": 1, "angle_from_the_leaving_atom": 103}, {"atoms": "Sn6–O9", "group": "OH", "length_ang": 1.979, "bond_order": 0.71, "charge": -0.91, "hydrogen_bonds_accepted": 0, "angle_from_the_leaving_atom": 114}], "highest_filled_eV": -11.376, "lowest_empty_eV": -0.592}, "etchant_with_its_waters": {"molecules": "C₂H₂O₄ + 3 H₂O", "highest_filled_eV": -10.812, "imaginary_modes_counted_as_real_per_cm": ["71i"]}}, "mechanism": "binding first: the metal takes a new group, beside its waters or in place of one, and the bond breaks afterwards", "lowest_path_found": [{"point": "the reactants' complex", "molecules": "Sn₂H₁₃O₁₀⁺ + C₂HO₄⁻", "free_energy_at_25_C_kJ_per_mol": {"ωB97M-V": -75.5, "PBE0-D3(BJ)": -67.5, "r²SCAN-D4": -90.7, "LC-ωPBE-D3(BJ)": -74.1, "ωB97M-V in C-PCM": -66.8}, "energy_without_thermal_terms_by_ωB97M-V_kJ_per_mol": -162.5, "centre": "Sn6", "centre's_charge": 1.99, "centre's_neighbours": [{"atoms": "Sn6–O5", "group": "OH(Sn), which leaves", "length_ang": 2.162, "bond_order": 0.4, "charge": -0.86, "hydrogen_bonds_accepted": 0}, {"atoms": "Sn6–O8", "group": "OH", "length_ang": 2.02, "bond_order": 0.63, "charge": -0.95, "hydrogen_bonds_accepted": 0, "angle_from_the_leaving_atom": 173}, {"atoms": "Sn6–O9", "group": "OH", "length_ang": 2.046, "bond_order": 0.53, "charge": -0.83, "hydrogen_bonds_accepted": 2, "angle_from_the_leaving_atom": 84}, {"atoms": "Sn6–O16", "group": "OH", "length_ang": 2.023, "bond_order": 0.59, "charge": -0.86, "hydrogen_bonds_accepted": 1, "angle_from_the_leaving_atom": 84}, {"atoms": "Sn6–O18", "group": "OH", "length_ang": 1.989, "bond_order": 0.69, "charge": -0.92, "hydrogen_bonds_accepted": 0, "angle_from_the_leaving_atom": 90}], "imaginary_modes_counted_as_real_per_cm": ["15i"]}, {"point": "saddle 1", "what": "Between the two ends of its descents, Sn6–O12 forms.", "unstable_mode_per_cm": "34i", "that_mode_mostly_changes": ["Sn6–O12"], "free_energy_at_25_C_kJ_per_mol": {"ωB97M-V": -74.3, "PBE0-D3(BJ)": -66.9, "r²SCAN-D4": -91.8, "LC-ωPBE-D3(BJ)": -76.2, "ωB97M-V in C-PCM": -65.9}, "energy_without_thermal_terms_by_ωB97M-V_kJ_per_mol": -159.8, "centre": "Sn6", "centre's_charge": 1.98, "centre's_neighbours": [{"atoms": "Sn6–O5", "group": "OH(Sn), which leaves", "length_ang": 2.114, "bond_order": 0.43, "charge": -0.84, "hydrogen_bonds_accepted": 0}, {"atoms": "Sn6–O7", "group": "OH", "length_ang": 1.997, "bond_order": 0.66, "charge": -0.94, "hydrogen_bonds_accepted": 0, "angle_from_the_leaving_atom": 104}, {"atoms": "Sn6–O8", "group": "OH", "length_ang": 2.05, "bond_order": 0.54, "charge": -0.86, "hydrogen_bonds_accepted": 1, "angle_from_the_leaving_atom": 88}, {"atoms": "Sn6–O12", "group": "O(C)", "length_ang": 3.191, "bond_order": 0.04, "charge": -0.62, "hydrogen_bonds_accepted": 1, "angle_from_the_leaving_atom": 69}, {"atoms": "Sn6–O16", "group": "OH", "length_ang": 2.002, "bond_order": 0.66, "charge": -0.93, "hydrogen_bonds_accepted": 0, "angle_from_the_leaving_atom": 139}, {"atoms": "Sn6–O18", "group": "OH", "length_ang": 2.056, "bond_order": 0.53, "charge": -0.85, "hydrogen_bonds_accepted": 1, "angle_from_the_leaving_atom": 86}]}, {"point": "intermediate 1", "what": "an intermediate with the bond whole, and a new group other than water on the metal", "molecules": "Sn₂C₂H₁₄O₁₄", "free_energy_at_25_C_kJ_per_mol": {"ωB97M-V": -104.6, "PBE0-D3(BJ)": -90.1, "r²SCAN-D4": -119.0, "LC-ωPBE-D3(BJ)": -102.8, "ωB97M-V in C-PCM": -98.6}, "energy_without_thermal_terms_by_ωB97M-V_kJ_per_mol": -186.1, "centre": "Sn6", "centre's_charge": 1.97, "centre's_neighbours": [{"atoms": "Sn6–O5", "group": "OH(Sn), which leaves", "length_ang": 2.126, "bond_order": 0.42, "charge": -0.85, "hydrogen_bonds_accepted": 0}, {"atoms": "Sn6–O7", "group": "OH", "length_ang": 2.006, "bond_order": 0.64, "charge": -0.94, "hydrogen_bonds_accepted": 0, "angle_from_the_leaving_atom": 167}, {"atoms": "Sn6–O8", "group": "OH", "length_ang": 2.049, "bond_order": 0.53, "charge": -0.87, "hydrogen_bonds_accepted": 1, "angle_from_the_leaving_atom": 91}, {"atoms": "Sn6–O9", "group": "OH", "length_ang": 2.043, "bond_order": 0.54, "charge": -0.86, "hydrogen_bonds_accepted": 1, "angle_from_the_leaving_atom": 85}, {"atoms": "Sn6–O12", "group": "O(C)", "length_ang": 2.119, "bond_order": 0.43, "charge": -0.67, "hydrogen_bonds_accepted": 0, "angle_from_the_leaving_atom": 91}, {"atoms": "Sn6–O18", "group": "OH₂", "length_ang": 2.24, "bond_order": 0.3, "charge": -0.69, "hydrogen_bonds_accepted": 0, "angle_from_the_leaving_atom": 80}]}, {"point": "saddle 2", "what": "Between the two ends of its descents, Sn6–O10 forms.", "unstable_mode_per_cm": "73i", "that_mode_mostly_changes": ["Sn6–O10"], "free_energy_at_25_C_kJ_per_mol": {"ωB97M-V": -84.3, "PBE0-D3(BJ)": -62.7, "r²SCAN-D4": -93.7, "LC-ωPBE-D3(BJ)": -77.5, "ωB97M-V in C-PCM": -79.0}, "energy_without_thermal_terms_by_ωB97M-V_kJ_per_mol": -176.1, "centre": "Sn6", "centre's_charge": 1.97, "centre's_neighbours": [{"atoms": "Sn6–O5", "group": "OH(Sn), which leaves", "length_ang": 2.105, "bond_order": 0.44, "charge": -0.83, "hydrogen_bonds_accepted": 0}, {"atoms": "Sn6–O7", "group": "OH₂", "length_ang": 2.189, "bond_order": 0.35, "charge": -0.73, "hydrogen_bonds_accepted": 0, "angle_from_the_leaving_atom": 79}, {"atoms": "Sn6–O8", "group": "OH₂", "length_ang": 2.247, "bond_order": 0.3, "charge": -0.69, "hydrogen_bonds_accepted": 0, "angle_from_the_leaving_atom": 159}, {"atoms": "Sn6–O10", "group": "O(C)", "length_ang": 3.009, "bond_order": 0.06, "charge": -0.65, "hydrogen_bonds_accepted": 1, "angle_from_the_leaving_atom": 60}, {"atoms": "Sn6–O15", "group": "O(C)", "length_ang": 2.1, "bond_order": 0.46, "charge": -0.66, "hydrogen_bonds_accepted": 0, "angle_from_the_leaving_atom": 117}, {"atoms": "Sn6–O16", "group": "OH", "length_ang": 1.995, "bond_order": 0.67, "charge": -0.93, "hydrogen_bonds_accepted": 0, "angle_from_the_leaving_atom": 92}, {"atoms": "Sn6–O18", "group": "OH", "length_ang": 2.021, "bond_order": 0.58, "charge": -0.85, "hydrogen_bonds_accepted": 1, "angle_from_the_leaving_atom": 96}]}, {"point": "intermediate 2", "what": "an intermediate with the bond whole, and a new group other than water on the metal", "molecules": "Sn₂C₂H₁₂O₁₃ + H₂O", "free_energy_at_25_C_kJ_per_mol": {"ωB97M-V": -154.5, "PBE0-D3(BJ)": -137.9, "r²SCAN-D4": -165.3, "LC-ωPBE-D3(BJ)": -153.8, "ωB97M-V in C-PCM": -152.8}, "energy_without_thermal_terms_by_ωB97M-V_kJ_per_mol": -239.5, "centre": "Sn6", "centre's_charge": 1.97, "centre's_neighbours": [{"atoms": "Sn6–O5", "group": "OH(Sn), which leaves", "length_ang": 2.147, "bond_order": 0.38, "charge": -0.84, "hydrogen_bonds_accepted": 0}, {"atoms": "Sn6–O7", "group": "OH", "length_ang": 2.06, "bond_order": 0.5, "charge": -0.85, "hydrogen_bonds_accepted": 2, "angle_from_the_leaving_atom": 83}, {"atoms": "Sn6–O8", "group": "OH", "length_ang": 2.041, "bond_order": 0.54, "charge": -0.87, "hydrogen_bonds_accepted": 1, "angle_from_the_leaving_atom": 85}, {"atoms": "Sn6–O10", "group": "O(C)", "length_ang": 2.138, "bond_order": 0.39, "charge": -0.66, "hydrogen_bonds_accepted": 0, "angle_from_the_leaving_atom": 86}, {"atoms": "Sn6–O15", "group": "O(C)", "length_ang": 2.137, "bond_order": 0.39, "charge": -0.66, "hydrogen_bonds_accepted": 0, "angle_from_the_leaving_atom": 85}, {"atoms": "Sn6–O16", "group": "OH", "length_ang": 2.016, "bond_order": 0.63, "charge": -0.95, "hydrogen_bonds_accepted": 0, "angle_from_the_leaving_atom": 179}]}, {"point": "held point 1", "what": "No lower saddle was found for this part, in which Sn6–O5 breaks. In its place this is the structure relaxed with O5–Sn6 held apart, from which DFT falls to the bonded side when it's let go.", "force_left_on_that_bond_eV_per_ang": 0.09, "free_energy_at_25_C_kJ_per_mol": {"ωB97M-V": -99.6, "PBE0-D3(BJ)": -84.5, "r²SCAN-D4": -108.3, "LC-ωPBE-D3(BJ)": -93.7, "ωB97M-V in C-PCM": -101.2}, "energy_without_thermal_terms_by_ωB97M-V_kJ_per_mol": -185.9, "centre": "Sn6", "centre's_charge": 2.01, "centre's_neighbours": [{"atoms": "Sn6–O5", "group": "OH(Sn), which leaves", "length_ang": 3.647, "bond_order": 0, "charge": -0.93, "hydrogen_bonds_accepted": 0}, {"atoms": "Sn6–O7", "group": "OH", "length_ang": 2.011, "bond_order": 0.61, "charge": -0.86, "hydrogen_bonds_accepted": 1, "angle_from_the_leaving_atom": 67}, {"atoms": "Sn6–O8", "group": "OH", "length_ang": 2.02, "bond_order": 0.59, "charge": -0.88, "hydrogen_bonds_accepted": 1, "angle_from_the_leaving_atom": 89}, {"atoms": "Sn6–O10", "group": "O(C)", "length_ang": 2.126, "bond_order": 0.42, "charge": -0.66, "hydrogen_bonds_accepted": 0, "angle_from_the_leaving_atom": 70}, {"atoms": "Sn6–O15", "group": "O(C)", "length_ang": 2.097, "bond_order": 0.43, "charge": -0.65, "hydrogen_bonds_accepted": 0, "angle_from_the_leaving_atom": 63}, {"atoms": "Sn6–O16", "group": "OH", "length_ang": 1.977, "bond_order": 0.72, "charge": -0.91, "hydrogen_bonds_accepted": 0, "angle_from_the_leaving_atom": 162}]}, {"point": "the products' complex", "molecules": "SnC₂H₆O₈ + SnH₈O₆", "free_energy_at_25_C_kJ_per_mol": {"ωB97M-V": -127.0, "PBE0-D3(BJ)": -109.4, "r²SCAN-D4": -137.4, "LC-ωPBE-D3(BJ)": -125.4, "ωB97M-V in C-PCM": -123.5}, "energy_without_thermal_terms_by_ωB97M-V_kJ_per_mol": -204.3, "centre": "Sn6", "centre's_charge": 1.99, "centre's_neighbours": [{"atoms": "Sn6–O5", "group": "OH₂(Sn), which leaves", "length_ang": 6.363, "bond_order": 0, "charge": -0.7, "hydrogen_bonds_accepted": 0}, {"atoms": "Sn6–O7", "group": "OH₂", "length_ang": 2.144, "bond_order": 0.39, "charge": -0.73, "hydrogen_bonds_accepted": 0}, {"atoms": "Sn6–O8", "group": "OH", "length_ang": 2.003, "bond_order": 0.65, "charge": -0.94, "hydrogen_bonds_accepted": 0}, {"atoms": "Sn6–O9", "group": "OH", "length_ang": 2.012, "bond_order": 0.64, "charge": -0.95, "hydrogen_bonds_accepted": 0}, {"atoms": "Sn6–O10", "group": "O(C)", "length_ang": 2.131, "bond_order": 0.39, "charge": -0.66, "hydrogen_bonds_accepted": 0}, {"atoms": "Sn6–O15", "group": "O(C)", "length_ang": 2.141, "bond_order": 0.37, "charge": -0.63, "hydrogen_bonds_accepted": 1}, {"atoms": "Sn6–O16", "group": "OH₂", "length_ang": 2.128, "bond_order": 0.39, "charge": -0.74, "hydrogen_bonds_accepted": 0}]}], "barrier": {"at_25_C_kJ_per_mol": {"ωB97M-V": 54.9, "PBE0-D3(BJ)": 53.4, "r²SCAN-D4": 57.1, "LC-ωPBE-D3(BJ)": 60.0, "ωB97M-V in C-PCM": 51.6}, "range_over_the_methods_kJ_per_mol": 8.4, "that_range_as_percent_of_ωB97M-V's_barrier": 15, "by_ωB97M-V_it_runs": "from intermediate 2 to held point 1", "its_parts_by_ωB97M-V_kJ_per_mol": {"energy_in_a_vacuum": 3.2, "the_continuum": 50.4, "zero_point_energy": 0.1, "thermal_enthalpy": -1.2, "minus_T_times_entropy": 2.4}, "the_same_rise_by_the_structures'_B3LYP-D4_kJ_per_mol": 61.2}, "rates": [{"celsius": 25, "barrier_by_ωB97M-V_kJ_per_mol": 54.9, "log10_of_the_rate_per_second_with_1_mol_per_L_of_etchant": {"ωB97M-V": 3.2, "PBE0-D3(BJ)": 3.4, "r²SCAN-D4": 2.8, "LC-ωPBE-D3(BJ)": 2.3, "ωB97M-V in C-PCM": 3.8}}, {"celsius": 80, "barrier_by_ωB97M-V_kJ_per_mol": 55.2, "log10_of_the_rate_per_second_with_1_mol_per_L_of_etchant": {"ωB97M-V": 4.7, "PBE0-D3(BJ)": 4.9, "r²SCAN-D4": 4.4, "LC-ωPBE-D3(BJ)": 3.9, "ωB97M-V in C-PCM": 5.2}}], "net_reaction": {"about": "That bond's reaction with the neutral reagent, between separate molecules in the continuum with no explicit water, each at 1 mol/L but for water, which is pure. Against eight measured equilibria, ωB97M-V's net reactions are 28 kJ/mol (109%) too favourable for the four in which HF replaces a borate's OH, and 6 (47%) off on average for the rest.", "smiles": "O=C(O)C(=O)O + [OH][Sn]([OH])([OH])[O][Sn]([OH])([OH])[OH] >> O=C(O)C(=O)[O][Sn]([OH])([OH])[OH] + [OH][Sn]([OH])([OH])[OH]", "free_energy_at_25_C_kJ_per_mol": {"ωB97M-V": -14.2, "PBE0-D3(BJ)": -14.0, "r²SCAN-D4": -15.6, "LC-ωPBE-D3(BJ)": -13.2, "CCSD(T)": -9.0, "ωB97M-V in C-PCM": -12.0}, "energy_without_thermal_terms_by_ωB97M-V_kJ_per_mol": -0.8}, "other_saddles_or_held_points": {"about": "These are the structures' own B3LYP-D4 energies, with no thermal terms, above the reactants' complex. None is on the paths above.", "list": [{"between": ["intermediate 1", "an intermediate with the bond whole, and a new group other than water on the metal"], "is_a_saddle": true, "energy_kJ_per_mol": 2.2, "changing_bonds_ang": ["O–H 1.17", "O–H 1.23"]}, {"between": ["the reactants' complex", "an intermediate with the bond whole, and a new group other than water on the metal"], "is_a_saddle": true, "energy_kJ_per_mol": 20.9, "changing_bonds_ang": ["Sn–O 2.63"]}, {"between": ["intermediate 1", "an intermediate with the bond whole, and a new group other than water on the metal"], "is_a_saddle": true, "energy_kJ_per_mol": 46.3, "changing_bonds_ang": ["O–H 1.26", "O–H 1.17"]}, {"between": ["an intermediate with the bond whole, and a new group other than water on the metal", "an intermediate with the bond whole, and a new group other than water on the metal"], "is_a_saddle": false, "energy_kJ_per_mol": 51.6, "changing_bonds_ang": ["Sn–O 3.65"]}, {"between": ["the reactants' complex", "an intermediate with the bond whole, and a new group other than water on the metal"], "is_a_saddle": true, "energy_kJ_per_mol": 70.3, "changing_bonds_ang": ["Sn–O 2.97"]}]}, "starts_in_the_search": 7610, "doubts": ["Some of these results are doubtful; see the notes after them."], "series": ["M(OH)₃–OM(OH)₃, in which what changes is the element M", "Sn(OH)₃ bound to a metal through O, in which what changes is the group that leaves", "Sn(OH)₃–OSn(OH)₃ with each etchant"], "structures_ang": {"the separate cluster": ["O -0.421 2.334 -2.634", "Sn 0.180 0.632 -1.827", "O -1.184 -0.805 -1.900", "O 1.748 0.266 -2.974", "O 0.705 0.895 0.064", "Sn 0.072 -0.106 1.635", "O -0.636 1.274 2.857", "O -1.339 -1.302 0.886", "O 1.493 -1.067 2.622", "H -1.204 2.687 -2.177", "H -1.347 -1.128 -0.982", "H 2.152 -0.593 -2.761", "H -0.697 0.946 3.771", "H -1.331 -2.187 1.290", "H 1.810 -1.846 2.132"], "the reactants' complex": ["O 1.082 1.788 2.014", "Sn 1.564 1.482 -0.063", "O 3.527 1.740 0.236", "O 2.103 0.827 -2.047", "O -0.383 0.810 -0.467", "Sn -1.171 -0.853 -1.602", "O 1.834 -0.595 0.569", "O -1.736 -2.538 -2.563", "O -0.266 -1.982 -0.156", "O -1.795 -2.607 1.885", "C -1.982 -1.662 2.785", "O -2.653 -1.849 3.786", "C -1.318 -0.307 2.494", "O -1.913 0.451 1.697", "O -0.221 -0.095 3.075", "O 0.001 -0.123 -3.081", "O 1.133 3.378 -0.559", "O -3.012 -0.135 -1.376", "H 0.629 2.633 2.179", "H 3.695 2.123 1.112", "H 2.519 1.520 -2.589", "H 1.079 -1.220 0.317", "H -2.293 -2.336 -3.331", "H 0.527 1.041 2.486", "H 2.671 -1.005 0.291", "H 1.307 0.445 -2.580", "H -0.063 -2.873 -0.490", "H 0.095 -0.763 -3.806", "H -1.210 -2.320 1.109", "H 0.201 3.462 -0.816", "H -3.019 0.694 -0.870", "H -0.933 0.867 0.362"], "saddle 1": ["O -0.045 -4.055 -0.882", "Sn -0.275 -2.299 0.047", "O -2.266 -2.036 -0.700", "O 0.448 -1.236 -1.689", "O -0.574 -0.356 0.862", "Sn -1.404 1.487 0.242", "O -2.943 1.753 1.487", "O -0.067 2.417 1.487", "O -0.770 -3.184 1.771", "O 2.828 0.224 0.509", "C 2.333 1.129 -0.204", "O 1.454 1.012 -1.096", "C 2.876 2.552 0.020", "O 3.975 2.869 -0.409", "O 2.104 3.387 0.670", "O -1.099 2.885 -1.157", "O 1.805 -2.102 0.584", "O -2.465 0.397 -1.142", "H 2.023 -2.468 1.459", "H -2.485 -2.603 -1.459", "H 0.881 -0.324 -1.453", "H -3.753 1.356 1.128", "H 1.210 2.967 1.003", "H 0.003 2.024 2.372", "H 0.367 -3.945 -1.753", "H -0.241 -1.059 -2.353", "H -1.097 -2.540 2.419", "H -0.397 3.499 -0.888", "H 0.025 -0.221 1.616", "H 2.217 -1.153 0.531", "H -2.239 0.650 -2.051", "H -2.430 -1.028 -0.970"], "intermediate 1": ["O 1.725 -0.839 1.383", "Sn -0.066 -1.969 0.983", "O -0.890 -0.905 2.665", "O 0.783 -3.379 2.123", "O -0.664 -0.312 -0.191", "Sn -0.475 1.788 0.077", "O -0.730 3.773 0.221", "O 1.470 1.564 0.681", "O -1.266 1.452 1.931", "O 1.195 2.176 -3.847", "C 0.880 1.566 -2.827", "O 0.024 2.032 -1.968", "C 1.496 0.170 -2.572", "O 0.647 -0.777 -2.453", "O 2.729 0.070 -2.525", "O 1.008 -2.666 -0.783", "O -1.729 -2.992 0.528", "O -2.569 1.689 -0.711", "H 2.032 -0.888 2.305", "H -1.711 -1.295 3.013", "H -0.421 -0.498 -1.136", "H -0.378 4.221 -0.565", "H 2.109 1.822 -0.003", "H 1.940 -2.883 -0.608", "H 1.693 0.168 1.108", "H 0.217 -4.167 2.171", "H -1.006 2.132 2.572", "H 0.997 -1.985 -1.550", "H -1.084 0.104 2.443", "H -2.350 -2.442 0.023", "H -2.800 0.858 -1.165", "H -2.807 2.409 -1.322"], "saddle 2": ["O 0.461 -0.766 4.124", "Sn -0.152 0.104 2.416", "O -1.363 -1.670 1.872", "O 1.372 -1.173 1.502", "O -0.756 0.796 0.472", "Sn 0.200 0.820 -1.404", "O 1.514 2.143 -0.258", "O 1.651 1.411 -3.013", "O -1.745 1.019 3.244", "O -1.591 -1.487 -0.677", "C -1.448 -2.246 -1.678", "O -1.494 -3.486 -1.708", "C -1.192 -1.489 -3.021", "O -1.473 -2.019 -4.091", "O -0.698 -0.288 -2.945", "O -0.918 2.346 -2.038", "O 1.189 1.638 2.231", "O 1.541 -0.631 -0.979", "H 2.122 0.671 -3.437", "H -2.245 -1.673 2.282", "H 1.232 -2.123 1.652", "H 1.480 -1.041 0.491", "H 1.265 1.940 -3.734", "H 1.471 1.975 0.758", "H -0.084 -0.468 4.870", "H 1.463 -1.399 -1.568", "H -2.163 1.638 2.624", "H -0.906 3.065 -1.386", "H 2.450 2.123 -0.521", "H 2.001 1.474 2.736", "H -1.504 -1.742 0.862", "H -1.682 0.538 0.320"], "intermediate 2": ["O -1.868 1.266 1.819", "Sn -1.637 1.417 -0.326", "O -0.827 1.466 -2.332", "O -3.254 0.311 -0.765", "O -0.530 -0.348 -0.178", "Sn 1.089 -1.024 1.060", "O 2.014 0.653 0.300", "O 0.024 -0.203 2.596", "O 0.200 2.430 0.215", "O 1.716 -2.163 -0.637", "C 1.190 -3.337 -0.771", "O 1.446 -4.123 -1.674", "C 0.152 -3.727 0.337", "O -0.404 -4.818 0.297", "O -0.044 -2.826 1.244", "O 2.604 -1.626 2.247", "O -2.383 3.272 -0.467", "O 1.661 0.839 -2.398", "H -2.722 0.889 2.094", "H 0.170 1.211 -2.400", "H -3.958 0.861 -1.147", "H 1.895 0.726 -1.442", "H 0.588 0.161 3.297", "H 2.874 0.836 0.711", "H -1.114 0.670 2.228", "H 1.796 -0.034 -2.799", "H 1.014 1.809 0.308", "H 3.273 -2.107 1.734", "H 0.138 2.959 1.028", "H -3.351 3.247 -0.549", "H -0.942 2.317 -2.790", "H -0.806 -1.002 -0.840"], "held point 1": ["O -1.038 0.698 1.292", "Sn -1.235 1.646 -0.704", "O -1.727 2.584 -2.423", "O -3.129 0.474 -0.684", "O -0.240 0.111 -1.547", "Sn 2.428 -0.656 0.819", "O 2.791 1.013 -0.244", "O 1.402 0.361 2.232", "O 0.724 2.543 -0.454", "O 2.650 -1.819 -0.946", "C 1.652 -2.586 -1.257", "O 1.576 -3.274 -2.263", "C 0.493 -2.577 -0.213", "O -0.551 -3.186 -0.422", "O 0.729 -1.884 0.853", "O 4.002 -1.486 1.680", "O -2.064 3.173 0.301", "O -2.482 -1.589 0.824", "H -1.448 -0.202 1.324", "H -1.395 2.083 -3.185", "H -3.492 0.290 -1.567", "H -1.899 -2.287 0.445", "H 1.830 1.203 2.460", "H 3.166 0.823 -1.120", "H -0.105 0.613 1.665", "H -3.033 -0.405 -0.211", "H 1.543 1.938 -0.378", "H 4.127 -1.152 2.584", "H 0.781 3.208 0.253", "H -2.109 2.969 1.248", "H -3.090 -2.034 1.435", "H -0.860 -0.591 -1.797"], "the products' complex": ["O 2.201 3.180 -0.253", "Sn 0.509 2.252 -0.840", "O -0.584 3.925 -1.110", "O -0.879 1.127 -1.836", "O 1.371 2.515 -2.928", "Sn -1.223 -2.139 0.551", "O -1.865 -0.158 1.060", "O -3.166 -2.616 0.644", "O -0.412 -3.855 -0.114", "O -0.824 -2.467 2.617", "C 0.313 -2.050 3.072", "O 0.688 -2.147 4.233", "C 1.243 -1.375 2.010", "O 2.321 -0.903 2.330", "O 0.761 -1.373 0.802", "O -1.198 -1.302 -1.406", "O -0.194 1.689 1.009", "O 1.650 0.347 -0.987", "H 2.340 2.596 -2.960", "H -0.176 4.680 -0.658", "H 2.613 0.449 -0.907", "H -2.348 -0.107 1.901", "H -3.287 -3.575 0.554", "H 2.765 2.588 0.271", "H -1.137 0.612 1.060", "H -1.737 1.578 -1.885", "H -0.615 -1.775 -2.023", "H -1.058 -0.262 -1.560", "H -1.100 -4.459 -0.438", "H 0.516 1.542 1.654", "H 1.374 -0.331 -0.303", "H 1.136 1.812 -3.559"]}, "notes_on_the_results": {"doubts": ["The highest point of the climb is held point 1, and no saddle, so the barrier is only a rough one."]}, "run_times": ["search by a learned potential (OrbMol-v2) plus a model of solvation (32 atoms): 870 s on 32 vCPUs (AMD EPYC).", "convergence of saddles, with the descents to their ends, by B3LYP-D4 in C-PCM water, in PySCF, 14 runs (32 atoms): 206 to 2,433 s each on 16 vCPUs (AMD EPYC, Intel Xeon).", "relaxation of the lowest candidates by B3LYP-D4 in C-PCM water, in PySCF, 7 runs (32 atoms): 426 to 1,552 s each on 16 vCPUs (AMD EPYC, Intel Xeon).", "search by a learned potential (OrbMol-v2) plus a model of solvation, 7 runs (14 to 32 atoms): 139 to 3,281 s each on 16 vCPUs (AMD EPYC, Intel Xeon).", "vibrations by B3LYP-D4 in C-PCM water, in PySCF, 8 runs (32 atoms): 1,587 to 2,438 s each on 32 vCPUs (AMD EPYC, Intel Xeon).", "def2-TZVPD single points in PySCF, in four functionals in SMD water, and in ωB97M-V also in C-PCM and a vacuum, 14 runs (32 atoms): 834 to 1,536 s each on 16 vCPUs (AMD EPYC, Intel Xeon).", "relaxed scan of a bond by B3LYP-D4 in C-PCM water, in PySCF (32 atoms): 3,427 s on 16 vCPUs (Intel Xeon).", "relaxation of the lowest candidates by B3LYP-D4 in C-PCM water, in PySCF, 2 runs (14 to 15 atoms): 248 to 288 s each on 8 vCPUs (AMD EPYC).", "vibrations by B3LYP-D4 in C-PCM water, in PySCF, 4 runs (14 to 17 atoms): 138 to 254 s each on 16 vCPUs (AMD EPYC).", "relaxation of the lowest candidates by B3LYP-D4 in C-PCM water, in PySCF, 5 runs (8 to 17 atoms): 108 to 302 s each on 4 vCPUs (AMD EPYC).", "def2-TZVPD single points in PySCF, in four functionals in SMD water, and in ωB97M-V also in C-PCM and a vacuum, 6 runs (8 to 17 atoms): 79 to 378 s each on 4 vCPUs (AMD EPYC, Intel Xeon).", "search by a learned potential (OrbMol-v2) plus a model of solvation, 2 runs (8 to 9 atoms): 61 to 143 s each on 4 vCPUs (AMD EPYC).", "vibrations by B3LYP-D4 in C-PCM water, in PySCF, 2 runs (8 to 9 atoms): 72 to 149 s each on 4 vCPUs (AMD EPYC, Intel Xeon)."]}